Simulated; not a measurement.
{"material": "amorphous Si₇₀Al₂₀Ca₁₀ oxynitride with 42% N", "family": "silicate glasses and oxynitrides", "design": {"base": "Si", "second": "Ca", "second_percent": 10, "third": "Al", "third_percent": 20, "fourth": null, "fourth_percent": 0, "nitrogen": 42}, "nominal_atomic_percent": {"Al": 8.04, "Ca": 4.02, "N": 25.12, "O": 34.68, "Si": 28.14}, "method": "One cell of this glass, which learned potentials quenched from the melt and DFT then relaxed. One cell's values scatter about the glass's. Springs kept the hot anions from pairing. So fast a quench leaves more disorder than a real glass has, and the composition may really crystallise or unmix. VASP then calculated the cells in r²SCAN+rVV10 at one k-point, without spin. A cell counts as relaxed if no force is over 0.15 eV/Å. A learned potential proposes how the ions follow a strain or a field, and directions in which it slides are pinned. That can leave one cell's modulus a fifth too high. The moduli are Voigt's averages, an upper bound. Neighbours are counted within 1.32 times the cation's usual distance to its three nearest anions, and their means are over the cations. The mean bond length averages each kind of bond's median. The formation energy is from the elements' crystals and molecules, whose runs had their own cutoff and k-meshes, with no correction. The electrons' responses are plain r²SCAN's. The spectrum is of independent electrons on a finer mesh, with the empty bands raised by HSE06's shift. Tauc's line is fitted where α is 30,000 to 200,000 per cm, and no gap is given where it ends well below the cells' lowest transitions. The index is at 633 nm, from ε∞ in a finite field, with that spectrum's dispersion.", "check_against_measurements": {"summary": "Against measurements on dense films and bulk glasses of oxides and oxynitrides, this method's mean error, and its root-mean-square error in a change, were: density 1% low and 5% (45 cases); Young's modulus 18% low and 21% (29 cases); index 1% high and 3% (34 cases); dielectric constant κ 3% low and 37% (76 cases); Tauc gap 13% low and 23% (31 cases, and 1 with no value). Over amorphous materials of all sorts, they were 1% high and 2% for 50 bond lengths, and 1% high and 13% for 53 coordination numbers. No formation energy or thermal conductivity was compared.", "properties": {"density": {"bar": "met", "least_change_taken_as_resolved": "12%"}, "Young's modulus": {"bar": "missed, with an error in a change of 21% (23% among films), against a bar of 11% and 64% for predicting no change", "least_change_taken_as_resolved": "26%"}, "refractive index": {"bar": "missed, with an error in a change of 4.1% among films, against a bar of 3.5% and 19% for predicting no change", "least_change_taken_as_resolved": "7%"}, "dielectric constant κ": {"bar": "missed, with an error in a change of 37% (45% among films), against a bar of 15% and 90% for predicting no change", "least_change_taken_as_resolved": "45%"}, "Tauc gap": {"bar": "missed, with an error in a change of 23%, against a bar of 9% and 39% for predicting no change", "least_change_taken_as_resolved": "26%"}, "mean bond length": {"bar": "missed, with an error in a change of 2.7% among films, against a bar of 2% and 22% for predicting no change", "least_change_taken_as_resolved": "4%"}, "mean coordination number": {"bar": "missed, with an error in a change of 13% (15% among films), against a bar of 10% and 69% for predicting no change", "least_change_taken_as_resolved": "17%"}}}, "atoms_in_the_cell": {"Al": 8, "Ca": 4, "N": 26, "O": 35, "Si": 29}, "density_g_per_cm3": 2.817, "youngs_modulus_gpa": 145.609, "mean_coordination": 4.293, "mean_bond_length_angstrom": 1.839, "formation_energy_ev_per_atom": -2.158, "static_dielectric_constant": 7.46, "refractive_index": 1.77, "tauc_gap_ev": 5.123, "bulk_modulus_gpa": 100.835, "shear_modulus_gpa": 57.812, "electronic_dielectric_constant": 3.068, "hse06_gap_between_levels_at_gamma_ev": 4.281, "failures": [], "structure_from_the_learned_potential": {"cubic_cell_side_angstrom": 10.786, "positions_angstrom": {"Al": [[2.6, 6.65, 1.731], [0.957, 6.888, 7.174], [8.011, 1.262, 1.512], [3.874, 4.002, 3.3], [5.4, 5.483, 1.032], [5.831, 9.359, 3.756], [9.651, 9.35, 10.576], [9.067, 7.411, 5.886]], "Ca": [[3.82, 6.91, 8.981], [5.886, 6.133, 4.321], [10.0, 5.071, 0.368], [2.804, 1.319, 8.156]], "N": [[1.641, 7.484, 8.721], [6.109, 7.355, 1.048], [3.389, 4.492, 7.995], [7.225, 2.339, 8.661], [1.564, 7.635, 2.91], [10.599, 4.531, 2.639], [7.54, 6.475, 6.182], [7.236, 10.713, 7.237], [6.453, 1.364, 0.462], [3.608, 1.166, 1.03], [0.726, 2.259, 1.174], [9.94, 7.486, 10.112], [5.939, 6.124, 8.498], [4.906, 10.025, 2.187], [5.582, 3.161, 3.664], [9.966, 6.658, 4.484], [9.508, 10.082, 8.885], [7.422, 8.411, 3.359], [6.602, 4.266, 10.673], [9.631, 3.08, 9.852], [3.728, 4.118, 5.135], [1.172, 10.456, 7.518], [7.82, 8.125, 8.346], [10.355, 9.142, 3.168], [8.163, 4.567, 4.275], [5.456, 8.396, 6.951]], "O": [[3.292, 1.114, 3.765], [4.122, 5.182, 10.558], [1.368, 6.349, 0.457], [0.901, 2.308, 3.989], [8.085, 0.169, 2.878], [6.196, 4.437, 6.005], [2.503, 3.16, 10.221], [3.105, 9.186, 6.149], [4.948, 0.357, 7.753], [0.63, 8.993, 0.481], [2.022, 10.221, 2.228], [1.5, 5.492, 6.306], [8.719, 6.328, 2.049], [2.521, 3.388, 2.253], [8.66, 3.923, 7.096], [5.097, 9.781, 10.543], [8.513, 8.903, 1.2], [4.711, 8.034, 4.301], [3.938, 5.569, 2.361], [9.812, 1.598, 7.58], [3.802, 6.532, 6.269], [8.048, 2.858, 2.178], [0.845, 8.212, 5.679], [6.49, 5.103, 2.366], [0.649, 1.032, 9.627], [4.796, 2.681, 9.529], [5.762, 2.076, 6.256], [3.535, 7.86, 0.782], [1.325, 10.64, 4.827], [5.591, 10.357, 5.13], [9.975, 6.803, 7.386], [9.42, 0.66, 0.541], [2.461, 1.898, 6.16], [9.04, 9.122, 6.199], [8.491, 5.599, 9.249]], "Si": [[7.794, 4.763, 5.984], [7.619, 7.551, 1.854], [2.412, 2.407, 0.853], [1.546, 9.714, 6.131], [9.093, 7.068, 8.762], [1.974, 1.358, 4.784], [3.03, 4.992, 6.455], [6.356, 1.35, 7.58], [3.391, 0.195, 2.459], [0.734, 3.185, 2.65], [10.688, 0.361, 8.288], [5.745, 10.062, 6.702], [7.09, 3.756, 3.09], [8.445, 9.607, 7.653], [6.93, 5.251, 9.401], [4.939, 8.619, 0.936], [0.859, 7.496, 10.169], [8.928, 2.769, 8.326], [8.711, 9.492, 2.868], [5.132, 0.375, 0.693], [0.332, 7.792, 4.077], [0.954, 9.044, 2.121], [10.435, 1.836, 10.668], [6.64, 7.238, 7.463], [3.743, 3.991, 9.488], [5.237, 3.285, 5.339], [4.171, 8.032, 5.843], [6.346, 2.67, 10.121], [9.437, 5.448, 3.419]]}}, "structure_relaxed_by_dft": {"cubic_cell_side_angstrom": 10.763, "positions_angstrom": {"Al": [[2.593, 6.629, 1.72], [0.949, 6.878, 7.158], [8.005, 1.254, 1.519], [3.875, 4.0, 3.284], [5.393, 5.483, 1.022], [5.815, 9.33, 3.746], [9.63, 9.365, 10.569], [9.054, 7.401, 5.881]], "Ca": [[3.797, 6.864, 8.939], [5.885, 6.117, 4.305], [9.967, 5.057, 0.364], [2.795, 1.328, 8.158]], "N": [[1.637, 7.48, 8.701], [6.102, 7.341, 1.027], [3.363, 4.467, 7.973], [7.207, 2.342, 8.643], [1.58, 7.621, 2.913], [10.6, 4.544, 2.625], [7.523, 6.464, 6.157], [7.206, 10.694, 7.22], [6.451, 1.36, 0.472], [3.602, 1.164, 1.022], [0.716, 2.248, 1.18], [9.914, 7.484, 10.106], [5.92, 6.088, 8.463], [4.896, 9.998, 2.173], [5.574, 3.152, 3.651], [9.95, 6.643, 4.483], [9.487, 10.064, 8.863], [7.401, 8.378, 3.355], [6.591, 4.261, 10.658], [9.598, 3.061, 9.843], [3.715, 4.117, 5.113], [1.19, 10.433, 7.516], [7.793, 8.114, 8.328], [10.334, 9.114, 3.165], [8.148, 4.555, 4.259], [5.439, 8.368, 6.929]], "O": [[3.291, 1.118, 3.761], [4.11, 5.164, 10.533], [1.358, 6.331, 0.455], [0.898, 2.313, 3.993], [8.06, 0.171, 2.888], [6.184, 4.428, 5.987], [2.479, 3.148, 10.194], [3.105, 9.174, 6.114], [4.918, 0.348, 7.753], [0.641, 8.982, 0.481], [2.016, 10.21, 2.23], [1.479, 5.482, 6.28], [8.716, 6.315, 2.043], [2.518, 3.377, 2.247], [8.645, 3.917, 7.082], [5.098, 9.759, 10.498], [8.496, 8.892, 1.203], [4.696, 8.0, 4.277], [3.937, 5.561, 2.348], [9.81, 1.603, 7.56], [3.781, 6.512, 6.268], [8.055, 2.86, 2.158], [0.85, 8.19, 5.681], [6.485, 5.099, 2.351], [0.659, 1.029, 9.615], [4.783, 2.664, 9.521], [5.714, 2.078, 6.263], [3.523, 7.841, 0.764], [1.31, 10.627, 4.823], [5.566, 10.328, 5.115], [9.95, 6.798, 7.38], [9.409, 0.622, 0.544], [2.47, 1.902, 6.158], [9.017, 9.11, 6.177], [8.474, 5.594, 9.231]], "Si": [[7.783, 4.753, 5.964], [7.603, 7.528, 1.845], [2.397, 2.393, 0.849], [1.549, 9.698, 6.122], [9.07, 7.071, 8.757], [1.973, 1.362, 4.782], [3.007, 4.969, 6.434], [6.328, 1.349, 7.572], [3.391, 0.196, 2.455], [0.735, 3.181, 2.649], [10.674, 0.358, 8.273], [5.715, 10.037, 6.691], [7.083, 3.748, 3.074], [8.421, 9.597, 7.634], [6.916, 5.223, 9.371], [4.927, 8.6, 0.917], [0.853, 7.493, 10.152], [8.912, 2.761, 8.306], [8.688, 9.469, 2.883], [5.122, 0.378, 0.673], [0.342, 7.772, 4.075], [0.958, 9.025, 2.122], [10.409, 1.821, 10.649], [6.625, 7.214, 7.443], [3.725, 3.972, 9.467], [5.216, 3.28, 5.325], [4.158, 8.005, 5.823], [6.341, 2.668, 10.11], [9.426, 5.437, 3.413]]}}, "run_times": ["melt and quench on the learned potential PET-MAD-S 1.6 (with VASP's single points, to correct its pressure), 6 runs (97 to 102 atoms): 2,537 to 7,152 s each on 4 vCPUs (AMD EPYC, Intel Xeon).", "r²SCAN+rVV10 relaxation in VASP, 6 runs (97 to 102 atoms): 349 to 483 s each on 16 vCPUs (AMD EPYC).", "r²SCAN response to a field in VASP, 4 runs (97 to 102 atoms): 695 to 1,703 s each on 16 vCPUs (AMD EPYC, Intel Xeon).", "r²SCAN+rVV10 force constants in VASP, 4 runs (97 to 102 atoms): 435 to 703 s each on 16 vCPUs (AMD EPYC, Intel Xeon).", "r²SCAN+rVV10 elastic constants in VASP, 6 runs (97 to 102 atoms): 595 to 1,030 s each on 16 vCPUs (AMD EPYC, Intel Xeon).", "HSE06 levels in VASP, 4 runs (97 to 102 atoms): 101 to 193 s each on 16 vCPUs (AMD EPYC, Intel Xeon).", "r²SCAN optical spectrum in VASP, 4 runs (97 to 102 atoms): 347 to 599 s each on 16 vCPUs (AMD EPYC, Intel Xeon)."]}